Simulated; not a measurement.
{"formula": "CoAs3", "space_group": "Im-3", "property": "the optical frequencies, with the atoms that move in each", "method": {"name": "lattice dynamics at Γ, starting from the crystal as relaxed in r²SCAN-L", "program": "VASP 6.6.1", "run_in": "r²SCAN-L", "as_run": ["VASP calculated the vibrations at Γ from displacements in r²SCAN-L, for the relaxed crystal."], "in_general": "The harmonic frequencies at the zone centre of the primitive cell are calculated in the ground state's own method and magnetic order, for a metal or an insulator. They leave out the longitudinal shift, anharmonicity and the rest of the zone, so they can't show that a crystal is stable. Against 15 or more crystals' measurements, r²SCAN's and HSE06's highest frequency was typically 2 or 3% off, more if soft. Our DFT code gives the force constants, or VASP the forces on displaced atoms, from which our own scripts take them. The scripts impose the crystal's symmetry and the acoustic sum rule, and find the modes."}, "notes": ["VASP calculated the vibrations at Γ from displacements in r²SCAN-L, for the relaxed crystal."], "values": {"lowest_optical_vibration_at_Γ_in_cm⁻¹": 120, "highest_vibration_at_Γ_without_the_longitudinal_shift_in_cm⁻¹": 308}, "structure": {"cell": {"a": 8.256}, "sites": [["Co", "8c", 0.25, 0.25, 0.25], ["As", "24g", 0, 0.1504, 0.3418]], "relaxed_in": "r²SCAN-L", "starting_structure": "a measured one from the Crystallography Open Database"}, "notes_on_the_results": {"notes": ["Optical vibrations at Γ in cm⁻¹, each with the element that has the largest share of its kinetic energy: 120 (×3, 98% As), 125 (×3, 100% As), 161 (64% As), 162 (×3, 85% As), 167 (×3, 100% As), 180 (×2, 61% As), 189 (×2, 100% As), 201 (×3, 90% As), 211 (×3, 100% As), 221 (100% As), 236 (×3, 61% As), 245 (×3, 100% As), 252 (100% As), 262 (×2, 100% As), 281 (×3, 79% Co), 291 (64% Co), 295 (×3, 60% Co), 302 (×2, 61% Co), 308 (×3, 74% Co).", "Each element's frequency in cm⁻¹, if one of its atoms moved in every primitive cell, all in step, with the other atoms held, as a root mean square over sites and directions: Co 265 and As 202. The root mean square of all the frequencies at Γ, with the three acoustic ones as zero, is 220 cm⁻¹."]}, "run_times": {"this_calculation": ["VASP, r²SCAN-L forces in one displaced cell for Γ phonons, 6 runs (16 atoms, 7×7×7 k-mesh): 51 min to 2.3 h each on 16 vCPUs (AMD EPYC), summing to 10 h."]}}